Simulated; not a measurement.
{"subject": "Segregation of Ti in place of Al to the Σ3 (112)[1-10] symmetric tilt boundary of Al3Sc (L12)", "series": ["Guests in place of Al at the Σ3 (112)[1-10] symmetric tilt boundary of Al3Sc (L12), in which the guest changes", "Ti in place of Al at the grain boundaries of Al3Sc (L12), in which the boundary changes"], "method": "Plane-wave PAW r²SCAN, at a cutoff of 360 eV, with no spin–orbit coupling, zero-point energy or entropy. The periodic cell has 240 sites and one guest for every 1.64 nm² of the boundary, 13.6 Å from its images. Its size is fixed, and its second boundary, whose atoms are held, is 12.8 Å away. The learned potential PET-MAD proposed forms at the boundary from 87 starts. r²SCAN relaxed 6 of those forms, mostly the likeliest to be lowest. The perfect crystal, in a cell of 108 sites, was searched likewise. Throughout, the perfect crystal included, the guest replaces one Al atom. It may prefer another sort of site, which isn't compared here. A guest beside a vacancy wasn't tried, and a large one may lie lower there. Relaxations ran to 0.015 eV/Å, looser than the program's default, on 2 k-points with a Gaussian smearing of 0.25 eV. Each energy is a single point on 15 k-points, at a smearing of 0.15 eV, with a search for lower electronic states, extrapolated to no smearing. In those the program solves a few k-points and interpolates to the rest, which isn't its default, and the search's trials take a coarser mesh. The other cells' meshes are about as dense. The other methods are such single points on r²SCAN's lowest structures, scaled to their own volume of Al3Sc: PBEsol (330 eV, lengths × 0.9961) and RPBE (330 eV, lengths × 1.0128). Neighbours are an element's atoms up to 1.25 times as far as its nearest. A Bader charge is left out where the program warned that the basins are ill-defined. A segregation energy is a form's energy less that of the guest's lowest form in the perfect crystal, so a negative one means that the boundary binds it. Whether the guest would dissolve or precipitate isn't tested.", "known_errors": "In our tests on 6 cases in conducting compounds, twice the area moved the lowest segregation energy by 0.03 eV on average (3% of the mean size, and at most 0.05 eV), and the change in the work of separation by 0.02 eV on average (2% of the mean size, and at most 0.03 eV). Harder searches on other potentials found a form over 0.05 eV lower, in the bulk or at the boundary, in 1 of 20 random cases, and on the faces in 1 of 20. The wider cells were of NiAl, RuAl and TiN, the searches were in those, ZrN and TaN, and neither had a silicide or an antisite.", "lab_check": "Too few measurements could be compared to pass or fail our segregation energies in conducting compounds. Against the only one, a loosely measured free energy in NiAl, r²SCAN bound the guest too strongly, by 438% of the measured size.", "clean_boundary": {"method": "r²SCAN", "crystal": "L12", "sigma": 3, "disorientation_deg": 60.0, "energy_J_m2": 0.94, "excess_volume_A": 0.29, "roomiest_hole_radius_A": 2.17, "roomiest_hole_radius_in_the_bulk_A": 2.04, "repeat_in_coincidence_cells": 2, "found_by": "A search of 9,263 trials on interatomic potentials, ranked by the learned PET-MAD, varied the grains' slide, the boundary's number of atoms and its repeat, at the crystal's composition. r²SCAN relaxed the lowest candidates, and this is the lowest of those that ended soundly, or the simplest that ties with it. Another form lies within 3% of its energy."}, "in_the_perfect_crystal": [{"form": "in place of Al", "r²SCAN": {"site_without_the_guest": {"neighbours": "4 Sc at a mean 2.89 Å and 8 Al at a mean 2.89 Å", "Voronoi_volume_A3": 17.1}, "guest_to_neighbours_A": {"Al": [2.86, 2.86, 2.86, 2.86, 2.86, 2.86, 2.86, 2.86], "Sc": [2.93, 2.93, 2.93, 2.93]}, "guest_Voronoi_volume_A3": 16.9, "largest_move_of_the_host_A": 0.05, "guest_Bader_charge_e": 0.7, "guest_Hirshfeld_moment_muB": 1.28}, "PBEsol": {"guest_Hirshfeld_moment_muB": 0.66}, "RPBE": {"guest_Hirshfeld_moment_muB": 1.03}}], "at_the_boundary": [{"form": "in place of Al, on the plane", "such_places_per_nm2": 1.22, "r²SCAN": {"site_without_the_guest": {"neighbours": "3 Sc at a mean 2.91 Å and 10 Al at a mean 3.05 Å", "Voronoi_volume_A3": 18.5}, "guest_off_that_site_A": 0.97, "guest_to_neighbours_A": {"Al": [2.79, 2.79, 2.8, 2.8, 2.82, 2.82, 3.0, 3.3, 3.3], "Sc": [2.98, 2.98, 3.71]}, "guest_Voronoi_volume_A3": 18.8, "largest_move_of_the_host_A": 0.16, "guest_Bader_charge_e": 0.74, "guest_Hirshfeld_moment_muB": 0.0, "segregation_energy_eV": -1.25}, "PBEsol": {"guest_Hirshfeld_moment_muB": 0.0}, "RPBE": {"guest_Hirshfeld_moment_muB": 0.0}}, {"form": "in place of Al, 0.6 Å from the plane", "such_places_per_nm2": 2.44, "r²SCAN": {"site_without_the_guest": {"neighbours": "8 Al at a mean 2.86 Å and 3 Sc at a mean 3.00 Å", "Voronoi_volume_A3": 17.8}, "guest_off_that_site_A": 0.64, "guest_to_neighbours_A": {"Al": [2.64, 2.64, 2.74, 2.81, 2.84, 2.84, 2.97, 3.22], "Sc": [3.03, 3.34, 3.34]}, "guest_Voronoi_volume_A3": 17.7, "largest_move_of_the_host_A": 0.4, "guest_Bader_charge_e": 0.75, "guest_Hirshfeld_moment_muB": 0.0, "segregation_energy_eV": -0.25}}, {"form": "in place of Al, 2.8 Å from the plane", "such_places_per_nm2": 2.44, "r²SCAN": {"site_without_the_guest": {"neighbours": "8 Al at a mean 2.87 Å and 4 Sc at a mean 2.92 Å", "Voronoi_volume_A3": 17.0}, "guest_to_neighbours_A": {"Al": [2.69, 2.78, 2.86, 2.86, 2.88, 2.89, 2.9, 2.93], "Sc": [2.94, 2.94, 2.94, 3.06]}, "guest_Voronoi_volume_A3": 16.9, "largest_move_of_the_host_A": 0.07, "guest_Hirshfeld_moment_muB": 1.18, "segregation_energy_eV": -0.21}}, {"form": "in place of Al, 1.9 Å from the plane (the tightest site)", "such_places_per_nm2": 1.22, "r²SCAN": {"site_without_the_guest": {"neighbours": "8 Al at a mean 2.81 Å and 3 Sc at a mean 2.88 Å", "Voronoi_volume_A3": 16.6}, "guest_to_neighbours_A": {"Al": [2.65, 2.65, 2.81, 2.81, 2.88, 2.89, 2.91, 2.91], "Sc": [2.95, 2.95, 2.97]}, "guest_Voronoi_volume_A3": 17.0, "largest_move_of_the_host_A": 0.19, "guest_Bader_charge_e": 0.74, "guest_Hirshfeld_moment_muB": 0.85, "segregation_energy_eV": -0.13}}, {"form": "in place of Al, 2.3 Å from the plane (the roomiest site)", "such_places_per_nm2": 2.44, "r²SCAN": {"site_without_the_guest": {"neighbours": "7 Al at a mean 2.92 Å and 4 Sc at a mean 3.08 Å", "Voronoi_volume_A3": 18.9}, "guest_to_neighbours_A": {"Al": [2.73, 2.82, 2.84, 2.9, 2.96, 3.15, 3.21, 3.22, 3.23], "Sc": [2.83, 3.02, 3.26, 3.35]}, "guest_Voronoi_volume_A3": 19.0, "largest_move_of_the_host_A": 0.12, "guest_Bader_charge_e": 0.78, "guest_Hirshfeld_moment_muB": 1.07, "segregation_energy_eV": -0.07}}, {"form": "in place of Al, 1.9 Å from the plane", "such_places_per_nm2": 2.44, "r²SCAN": {"site_without_the_guest": {"neighbours": "8 Al at a mean 2.85 Å and 3 Sc at a mean 2.91 Å", "Voronoi_volume_A3": 17.4}, "guest_to_neighbours_A": {"Al": [2.7, 2.76, 2.87, 2.87, 2.88, 2.91, 2.93, 3.03], "Sc": [2.91, 3.02, 3.02]}, "guest_Voronoi_volume_A3": 17.8, "largest_move_of_the_host_A": 0.16, "guest_Bader_charge_e": 0.73, "guest_Hirshfeld_moment_muB": 1.02, "segregation_energy_eV": -0.06}}], "lowest_form": {"segregation_energy_eV": {"r²SCAN": -1.25, "PBEsol": -1.25, "RPBE": -1.1}, "agreement": "The methods agree on the sign. In r²SCAN, PBEsol and RPBE the boundary binds the guest. They span 0.15 eV, or 12% of the largest."}, "cohesion": {"method": "The cell is parted at the weakest cut that was found for the clean boundary (others may be as weak) by 13 Å of vacuum, with a dipole correction, and relaxed. The change in the work of separation is the guest's energy on the faces less that in its lowest form at the boundary (Rice and Wang's measure), so a positive one strengthens it and a negative one embrittles it. This is ideal brittle parting, with no plasticity, and it matters only as far as the guest gathers there. r²SCAN relaxed 3 of the potential's forms on the faces.", "lab_check": "Too few measurements could be compared to pass or fail our changes to cohesion in conducting compounds. r²SCAN had the right sign for 0 of 2 guests that mechanical tests find to strengthen NiAl's boundaries, or for 2 of 2 with the guest left where the cut finds it. No other compound was checked.", "doubts": ["Some of these results are doubtful; see the notes after them."], "with_the_guest_in_its_lowest_form_on_or_just_under_either_face": {"form": "in place of Al, 0.2 Å beneath the outermost plane of a face that ends in Al", "r²SCAN": {"site_without_the_guest": {"neighbours": "6 Al at a mean 2.78 Å and 3 Sc at a mean 3.90 Å"}, "guest_to_neighbours_A": {"Al": [2.61, 2.67, 2.68, 2.72, 2.78, 2.8]}, "largest_move_of_the_host_A": 0.23, "guest_Bader_charge_e": 0.76, "guest_Hirshfeld_moment_muB": 0.52, "change_in_work_function_eV": -0.1, "segregation_energy_eV": -0.87}, "PBEsol": {"guest_Hirshfeld_moment_muB": 0.0}, "RPBE": {"guest_Hirshfeld_moment_muB": 0.0}, "change_in_work_of_separation_eV_per_guest": {"r²SCAN": 0.38, "PBEsol": 0.38, "RPBE": 0.31}, "at_this_coverage": {"r²SCAN": {"J_m2": 0.04, "percent_of_the_clean_work": 1.6}}, "agreement": "The methods agree on the sign. In r²SCAN, PBEsol and RPBE it raises the work of separation of the boundary. They span 0.07 eV, or 18% of the largest."}, "with_the_guest_left_where_that_cut_finds_it": {"form": "in place of Al, 1.4 Å beneath the outermost plane of a face that ends in Al, though open to the vacuum", "r²SCAN": {"site_without_the_guest": {"neighbours": "7 Al at a mean 2.94 Å and 3 Sc at a mean 2.83 Å"}, "guest_to_neighbours_A": {"Sc": [2.79, 2.81, 2.99], "Al": [2.8, 2.89, 2.9, 2.97, 2.97, 2.97, 2.98]}, "largest_move_of_the_host_A": 0.25, "guest_Bader_charge_e": 0.61, "guest_Hirshfeld_moment_muB": 1.56, "change_in_work_function_eV": 0.01, "segregation_energy_eV": -0.23}, "PBEsol": {"guest_Hirshfeld_moment_muB": 0.98}, "RPBE": {"guest_Hirshfeld_moment_muB": 1.26}, "change_in_work_of_separation_eV_per_guest": {"r²SCAN": 1.02, "PBEsol": 1.13, "RPBE": 1.02}, "at_this_coverage": {"r²SCAN": {"J_m2": 0.1, "percent_of_the_clean_work": 4.2}}, "agreement": "The methods agree on the sign. In r²SCAN, PBEsol and RPBE it raises the work of this parting, which isn't the easiest. They span 0.11 eV, or 10% of the largest."}, "notes_on_the_results": {"doubts": ["In r²SCAN, on the faces, the cell without the guest is magnetic, which may be an artefact."]}}, "structure": {"about": "The lowest form at the boundary, relaxed in r²SCAN, in Å, from the guest outwards. The boundary is normal to z.", "cell": [[11.559, 7.078, 0.0], [-11.559, 7.078, 0.0], [0.0, 0.0, 25.61]], "atoms": "Ti 0.00 0.00 0.00; Al -1.47 -0.07 -2.37; Al 1.47 -0.07 -2.37; Al -1.47 2.23 -0.83; Al 1.47 2.23 -0.83; Al 1.42 -2.38 0.53; Al -1.42 -2.38 0.53; Sc 2.83 0.05 0.92; Sc -2.83 0.04 0.92; Al 0.00 -2.43 -1.77; Al 1.36 2.33 1.89; Al -1.36 2.33 1.89; Sc 0.00 -2.31 2.91; Al 1.43 0.06 3.52; Al -1.43 0.06 3.52; Sc 0.00 2.20 -3.38; Sc 2.89 -2.45 -1.82; Sc -2.90 -2.45 -1.82; Al 2.89 -2.30 2.86; Al -2.89 -2.30 2.86; Al 4.27 2.26 -0.82; Al -4.27 2.26 -0.82; Al 0.00 4.58 -1.83; Al -4.33 -0.07 -2.38; Al 4.33 -0.07 -2.38; Al -2.90 2.20 -3.35; Al 2.90 2.20 -3.36; Al 1.39 4.74 0.46; Al -1.40 4.74 0.46; Al 0.00 -0.16 -4.98; Al 4.32 -2.43 0.53; Al -4.32 -2.43 0.53; Al 0.00 2.38 4.43; Al 1.44 -2.52 -4.22; Al 1.44 -4.85 -0.77; Al -1.44 -4.85 -0.77; Al -1.45 -2.52 -4.22; Al 1.41 -4.68 1.98; Al -1.41 -4.68 1.98; Al 4.38 2.33 1.90; Al -4.38 2.33 1.90; Sc 0.00 4.77 2.86; Al 4.36 0.05 3.48; Al -4.36 0.05 3.48; Sc 2.89 4.57 -1.86; Sc -2.89 4.57 -1.86; Sc 2.89 -0.14 -4.96; Sc -2.89 -0.15 -4.96; Sc 5.77 0.03 0.19; Sc -5.77 0.03 0.19; Sc 2.88 2.38 4.42; Sc -2.89 2.38 4.43; Sc 0.00 -4.85 -3.34; Al -1.45 -2.34 5.33; Al 1.45 -2.34 5.33; Sc 0.00 0.04 6.07; Al 2.87 4.77 2.82; Al -2.87 4.77 2.83; Al 1.45 4.55 -4.25; Al -1.45 4.55 -4.25; Al 1.45 2.20 -5.87; Al -1.45 2.20 -5.87; Al 0.00 -4.70 4.46; Al 5.78 -2.43 -1.76; Al -5.78 -2.43 -1.76; Al 2.87 -4.87 -3.31; Al -2.87 -4.87 -3.32; Al 4.34 -2.51 -4.22; Al -4.34 -2.51 -4.22; Al 2.89 0.02 6.06; Al -2.90 0.02 6.06; Sc 5.79 -2.35 2.88; Sc -5.79 -2.35 2.88; Al 0.00 -6.92 0.97; Sc 5.80 2.22 -3.33; Sc -5.80 2.22 -3.33; Sc 2.90 -4.70 4.46; Sc -2.90 -4.70 4.46; Sc 0.00 -2.53 -6.71; Al 4.34 -2.35 5.32; Al -4.34 -2.35 5.32; Al 1.44 4.74 5.31; Al -1.45 4.74 5.31; Al 1.45 2.40 6.94; Al -1.45 2.40 6.94; Al 4.34 2.21 -5.85; Al -4.35 2.21 -5.85; Al 5.78 -0.14 -4.97; Al -1.45 -0.15 -7.49; Al -5.78 -0.14 -4.97; Al 1.45 -0.15 -7.49; Al 7.28 -0.07 -2.34; Al -7.28 -0.07 -2.34; Al 5.77 2.36 4.44; Al -5.77 2.37 4.44; Al -7.26 -2.41 0.51; Al 7.26 -2.41 0.51; Al 7.34 2.25 -0.80; Al -7.34 2.25 -0.80; Al -2.90 -2.51 -6.72; Al 2.89 -2.51 -6.72; Al 1.44 -4.88 -5.84; Al -1.45 -4.88 -5.84; Al 7.16 2.32 1.92; Al -7.16 2.32 1.92; Al 7.21 0.05 3.50; Al -7.21 0.05 3.50; Sc 0.00 4.56 -6.72; Al 0.00 -2.30 7.84; Sc 5.78 0.02 6.06; Sc -5.78 0.02 6.06; Al 1.45 -4.67 6.96; Al -1.46 -4.67 6.96; Al 0.00 6.92 -4.95; Al 4.33 2.39 6.95; Al -4.34 2.39 6.95; Al 2.89 4.57 -6.73; Al -2.90 4.57 -6.73; Al 0.00 2.20 -8.36; Al 4.34 -0.14 -7.49; Al -4.34 -0.15 -7.49; Al 1.45 0.07 8.56; Al -1.45 0.07 8.56; Sc 2.89 -2.32 7.86; Sc -2.89 -2.32 7.86; Al 7.21 -2.51 -4.23; Al -7.21 -2.52 -4.23; Sc 8.74 0.07 0.95; Sc -8.74 0.07 0.95; Sc 2.90 2.20 -8.36; Sc -2.90 2.20 -8.36; Al 0.00 4.77 7.83; Sc 5.78 -2.51 -6.74; Sc -5.78 -2.51 -6.73; Al 7.23 -2.35 5.31; Al -7.24 -2.35 5.31; Sc 0.00 -7.04 6.09; Al 7.23 2.21 -5.84; Al -7.23 2.21 -5.84; Al 4.34 0.04 8.57; Al -4.35 0.04 8.57; Sc 2.88 4.75 7.85; Sc -2.89 4.75 7.85; Al 0.00 -4.88 -8.36; Al 1.44 -2.57 -9.24; Al -1.45 -2.57 -9.24; Sc 0.00 2.42 9.42; Sc 0.00 -0.21 -9.93; Sc 8.67 -0.15 -4.95; Sc -8.67 -0.15 -4.95; Al 5.78 -2.33 7.84; Al -5.78 -2.33 7.84; Sc 2.89 -4.88 -8.35; Sc -2.89 -4.88 -8.35; Al 2.87 2.42 9.47; Al -2.88 2.42 9.47; Al 7.21 2.39 6.96; Al -7.22 2.39 6.96; Al 2.88 -0.20 -9.97; Al -2.88 -0.20 -9.97; Al 10.14 -0.10 -2.24; Al -10.14 -0.10 -2.24; Al 1.44 4.51 -9.25; Al -1.45 4.51 -9.25; Al 5.78 2.21 -8.36; Al -5.78 2.21 -8.36; Al 7.23 -0.14 -7.49; Al -7.23 -0.14 -7.49; Sc 0.00 -4.66 9.43; Al 8.66 0.02 6.08; Al -8.66 0.02 6.08; Al 4.35 -2.55 -9.31; Al -4.36 -2.55 -9.31; Al 10.11 0.06 3.57; Al -10.11 0.06 3.57; Al 1.42 -2.36 10.57; Al -1.42 -2.37 10.57; Al 2.88 -4.66 9.47; Al -2.88 -4.66 9.47; Al 0.00 0.06 10.98; Al 1.40 2.16 -10.85; Al -1.41 2.16 -10.85; Al 7.21 0.04 8.57; Al -7.21 0.04 8.57; Sc 2.89 0.03 10.94; Sc -2.90 0.03 10.94; Sc 5.77 2.39 9.49; Sc -5.78 2.39 9.50; Sc 5.78 -0.16 -9.93; Sc -5.78 -0.16 -9.93; Al 4.28 -2.40 10.46; Al -4.29 -2.40 10.46; Al 1.42 4.71 10.56; Al -1.42 4.71 10.57; Al 4.39 2.25 -10.89; Al -4.39 2.25 -10.89; Al 1.40 -4.91 -10.85; Al -1.41 -4.91 -10.85; Al 7.20 -2.55 -9.31; Al -7.20 -2.55 -9.31; Sc 0.00 6.87 -9.93; Al 0.00 -2.66 -11.85; Al 1.43 2.39 12.00; Al -1.43 2.39 12.00; Al 1.38 -0.17 -12.36; Al -1.39 -0.17 -12.36; Sc 2.82 -2.57 -11.85; Sc -2.83 -2.57 -11.85; Al 5.78 -0.05 11.04; Al -5.78 -0.05 11.04; Al 10.11 -0.15 -7.48; Al -10.12 -0.15 -7.48; Al 0.00 4.42 -11.85; Al 4.21 2.35 12.00; Al -4.22 2.35 12.00; Al 7.27 -2.40 10.46; Al 1.43 -4.69 12.00; Al -1.43 -4.69 12.00; Al -7.28 -2.40 10.46; Sc 2.82 4.51 -11.85; Sc -2.83 4.51 -11.85; Al 4.29 -0.08 -12.30; Al -4.30 -0.08 -12.30; Al 0.00 -7.02 10.98; Al 8.68 -0.20 -9.97; Al -8.68 -0.20 -9.97; Al 7.17 2.25 -10.89; Al -7.17 2.25 -10.89; Al 10.11 0.06 8.57; Al -10.11 0.07 8.56; Sc 8.66 0.03 10.94; Sc -8.66 0.03 10.94; Sc 5.78 -2.54 -12.59; Sc -5.78 -2.54 -12.59; Al 7.34 2.35 12.00; Al -7.34 2.35 12.00; Al 7.26 -0.08 -12.30; Al -7.27 -0.08 -12.30; Al 10.17 -0.17 -12.36; Al -10.17 -0.17 -12.36"}, "run_times": ["relaxations with the learned potential PET-MAD, which propose the guest's sites, 3 runs (108 to 240 atoms): 81 to 493 s each on 16 vCPUs (AMD EPYC, Intel Xeon).", "r²SCAN relaxation, 15 runs (108 to 240 atoms): 44 to 1,737 s each on 8 vCPUs (AMD EPYC, Intel Xeon).", "r²SCAN single point, with a search for lower electronic states, in the DFT code, 2 runs (108 atoms): 219 to 449 s each on 8 vCPUs (AMD EPYC).", "r²SCAN single point, with a search for lower electronic states, in the DFT code, 2 runs (108 to 240 atoms): 19 to 103 s each on one H200.", "PBEsol stresses of the perfect crystal, for its lattice, in the DFT code (4 atoms): 5 s on 16 vCPUs (AMD EPYC).", "PBEsol single point, with a search for lower electronic states, in the DFT code (108 atoms): 17 s on one H200.", "PBEsol single point, with a search for lower electronic states, in the DFT code (108 atoms): 105 s on 8 vCPUs (AMD EPYC).", "RPBE stresses of the perfect crystal, for its lattice, in the DFT code (4 atoms): 5 s on 16 vCPUs (AMD EPYC).", "RPBE single point, with a search for lower electronic states, in the DFT code (108 atoms): 19 s on one H200.", "RPBE single point, with a search for lower electronic states, in the DFT code (108 atoms): 114 s on 8 vCPUs (AMD EPYC).", "r²SCAN single point, with a search for lower electronic states, in the DFT code, 3 runs (240 atoms): 1,048 to 1,691 s each on 16 vCPUs (AMD EPYC, Intel Xeon).", "r²SCAN single point, with a search for lower electronic states, in the DFT code, in which at least one calculation stopped for want of memory, 4 runs (240 atoms): 1,082 to 3,166 s each on 16 vCPUs (AMD EPYC, Intel Xeon).", "r²SCAN single point, with a search for lower electronic states, in the DFT code, 4 runs (240 atoms): 881 to 2,475 s each on 32 vCPUs (AMD EPYC, Intel Xeon).", "r²SCAN single point, with a search for lower electronic states, in the DFT code, 6 runs (240 atoms): 40 to 154 s each on one H100.", "PBEsol single point, with a search for lower electronic states, in the DFT code, 5 runs (240 atoms): 26 to 43 s each on one H100.", "RPBE single point, with a search for lower electronic states, in the DFT code, 5 runs (240 atoms): 29 to 62 s each on one H100.", "r²SCAN relaxation (240 atoms): 26 s on one H200.", "r²SCAN relaxation, 4 runs (240 atoms): 24 to 36 s each on one H100."]}